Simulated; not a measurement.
{"subject": "Diffusion of one Sn adatom on Cu(100)", "series": ["Adatoms on Cu(100), in which the adatom changes", "Sn adatoms on metals' fcc (100) faces, in which the substrate's metal changes"], "substrate": "The cell has Cu₈₀ and one adatom, in 10.07 × 10.07 Å at 90°, and is 22.6 Å high. It was cut from the fcc crystal (a = 3.561 Å in r²SCAN+rVV10), with close-packed rows along x, and its lowest 32 atoms are held. The clean slab was relaxed in each semilocal method, also from one random shake, which found nothing lower by over 0.02 eV. No other reconstruction was tried, whatever the real face does.", "method": {"r²SCAN+rVV10": "Plane-wave PAW in the DFT code, with a cutoff of 450 eV (the middle of a smooth one), 3 × 3 k-points centred on Γ, Gaussian smearing of 0.15 eV extrapolated to zero, and a dipole correction. Sites and saddles were run without spin, unless a test of each found a lower magnetic state. Each site and saddle is converged to 0.03 eV/Å on DFT's own forces, and each saddle's DFT curvature along its path is negative or nearly zero, unless a doubt says otherwise. Forces had an SCF tolerance of 1e-6 eV an atom, which is looser than the default. Each energy had the default, and the program's search for lower electronic states.", "PBEsol": "Converged in the same way at its own lattice constant (+0.1%), with a cutoff of 420 eV. Its points began at r²SCAN+rVV10's, and it had no search of its own for other sites or paths.", "RPBE": "Converged in the same way at its own lattice constant (+3.2%), with a cutoff of 420 eV. Its points began at r²SCAN+rVV10's, and it had no search of its own for other sites or paths.", "search": "The learned potential PET-MAD-S v1.6.0 and then PET-OMAD-S v1.0.0, corrected to this case's 16 r²SCAN+rVV10 points, proposed the structures. From 5 unlike places it found 1 site and traced 1 path between sites, and 3 exchanges with one surface atom, of which DFT followed the lowest if it came within about 0.6 eV of the hops. Every energy here is DFT's, but which sites a saddle joins, and the stability of each point in other directions, rest on that corrected potential.", "left_out": "The energies have no zero-point or thermal part, and no spin–orbit coupling. The cell is neutral, and the surface has no defects but those named."}, "known_errors": ["Against 87 measured barriers on flat faces, mostly of metals, r²SCAN+rVV10's median error is 26% (0.08 eV), more often too high than too low, which misses our mark of 20%. Between cases that share an adatom or a substrate and differ by over 0.1 eV, it has the right order in 169 of 186 pairs, with a mean error of 47% of the mean difference. The measurements have errors too, and those of different laboratories sometimes differ severalfold. On the 67 that all three have, the median errors are 25% in r²SCAN+rVV10, 26% in PBEsol and 19% in RPBE.", "Against 26 measured adsorption energies of metal atoms, nearly all on metals, r²SCAN+rVV10's median error is 26% (0.53 eV; always guessing the measured median gives 15%), and it binds too strongly in 21. That misses our mark of 10%.", "A harder search from other starts, begun on another potential, was made for 24 random cases of this sort. It changed none of 31 barriers by over 0.03 eV, and 2 more had a value in only one of the searches. Rearranged structures are only met by chance, and it met one over 0.1 eV below the usual search's lowest in 1 of those cases. In one its lowest site was 1.6 eV (20%) higher.", "In 15 random cases on flat metals, two more layers with a finer k-mesh and more vacuum changed barriers by a mean of 0.01 eV (2% of their mean size) and at most 0.03 eV, and adsorption energies by a mean of 0.04 eV (1% or less of their mean size) and at most 0.14 eV. In 1 case the larger cell gave no barrier. In one more the two cells' lowest sites were unlike structures, 2.8 eV apart.", "In 11 random cases on flat metals, a wider cell changed barriers by a mean of 0.01 eV (3% of their mean size) and at most 0.07 eV, and adsorption energies by a mean of 0.04 eV (1% of their mean size) and at most 0.11 eV. In one more the two cells' lowest sites were unlike structures, 1.1 eV apart."], "meanings": "An adsorption energy is from the clean slab and the free atom, and is negative where the atom binds. A barrier for hopping is the highest saddle on the lowest route that was found from the adatom's lowest site to a copy of it, less that site's energy. A structure counts as rearranged, and not as a site, if an atom of the slab has left its place, or if the adatom lies over 2 Å below where it would touch the slab from above (by covalent radii). In an exchange the adatom takes a surface atom's place, and that atom becomes the adatom. Its barrier also counts from the lowest site.", "energies_eV": {"barrier for hopping, in the easiest direction": {"r²SCAN+rVV10": 0.499, "PBEsol": 0.495, "RPBE": 0.429}, "barrier for exchange with a surface atom": {"r²SCAN+rVV10": 0.868, "PBEsol": 0.858, "RPBE": 0.705}, "adsorption energy": {"r²SCAN+rVV10": -4.024, "PBEsol": -4.125, "RPBE": -3.161}}, "agreement_between_methods": ["The barrier for hopping spans 0.070 eV among these 3 methods, or 15% of their mean size.", "The adsorption energy spans 0.964 eV among these 3 methods, or 26% of their mean size.", "Of the easiest hop and exchange, the easiest hop is lower in r²SCAN+rVV10, PBEsol and RPBE.", "They agree on the sign of each energy that more than one of them gives."], "rates_per_second": {"about": "At 25, 100, 250 and 400 °C, for crossing one copy of that saddle from the site that its barrier counts from, by transition-state theory with no tunnelling or recrossing. Every method takes r²SCAN+rVV10's prefactors, which treat the adatom alone, on a held slab, as a quantum harmonic oscillator. The prefactors haven't been checked against measurements, and an error of 0.1 eV in a barrier changes a rate 49-fold at 25 °C and 5.6-fold at 400 °C.", "hopping, in the easiest direction": {"prefactor": "2.4e12, 2.4e12, 2.4e12, 2.4e12 (from vibrations of 2.5, 2.5 and 4.0 THz at the site, and 2.4 and 4.4 THz across the saddle)", "r²SCAN+rVV10": "8.8e3, 4.3e5, 3.7e7, 4.4e8", "PBEsol": "1.0e4, 4.9e5, 4.1e7, 4.7e8", "RPBE": "1.3e5, 3.8e6, 1.8e8, 1.5e9", "fastest_over_slowest": "15, 8.8, 4.7, 3.3"}, "exchange with a surface atom": {"prefactor": "2.4e12, 2.4e12, 2.4e12, 2.4e12 (assumed to be that for hopping in the easiest direction, so these rates may be tenfold off or more)", "r²SCAN+rVV10": "5.1e-3, 4.5e0, 1.0e4, 7.6e5", "PBEsol": "7.5e-3, 6.2e0, 1.3e4, 9.0e5", "RPBE": "2.9e0, 7.2e2, 3.8e5, 1.3e7", "fastest_over_slowest": "5.7e2, 1.6e2, 37, 17"}}, "routes_in_r²SCAN+rVV10": {"barrier for hopping, in the easiest direction": "Routes of this height span the whole plane. On the corrected potential one of them has 1 move, of 2.5 Å, and advances by (0.0, 2.5) Å.", "barrier for exchange with a surface atom": "On the corrected potential the Cu atom that is pushed out ends 3.9 Å from where the adatom was."}, "sites_and_saddles_in_r²SCAN+rVV10": {"lowest site": {"place": "a fourfold hollow", "nearest_neighbours_A": "3 Cu at 2.58, 1 Cu at 2.59", "height_over_the_clean_slab's_outermost_atom_A": 1.85, "most_displaced_atom_of_the_slab": "Cu, by 0.06 Å", "adatom's_Bader_charge_e": 0.28, "adatom's_Hirshfeld_moment_muB": 0.0, "change_in_the_work_function_eV": -0.03, "atoms_around_the_adatom_A": "Sn 0.00 0.00 0.00; Cu 1.29 -1.29 -1.83; Cu 1.29 1.29 -1.83; Cu -1.30 1.29 -1.83; Cu -1.30 -1.29 -1.83; Cu 0.00 0.00 -3.58"}, "saddle of the hop": {"energy_over_the_lowest_site_eV": 0.499, "place": "a bridge", "nearest_neighbours_A": "2 Cu at 2.47", "height_over_the_clean_slab's_outermost_atom_A": 2.0, "most_displaced_atom_of_the_slab": "Cu, by 0.11 Å", "adatom's_Bader_charge_e": 0.31, "adatom's_Hirshfeld_moment_muB": 0.0, "change_in_the_work_function_eV": -0.11, "adatom's_rough_share_of_the_motion_along_the_path": 0.94, "atoms_around_the_adatom_A": "Sn 0.00 0.00 0.00; Cu 1.33 0.00 -2.08; Cu -1.34 0.00 -2.08; Cu 1.25 -2.48 -1.96; Cu -1.26 -2.48 -1.96; Cu 1.25 2.48 -1.96; Cu -1.26 2.48 -1.96; Cu 0.00 -1.26 -3.76; Cu 0.00 1.27 -3.76"}, "saddle of the exchange": {"energy_over_the_lowest_site_eV": 0.868, "nearest_neighbours_A": "1 Cu at 2.47, 2 Cu at 2.51, 1 Cu at 2.69", "height_over_the_clean_slab's_outermost_atom_A": 1.47, "most_displaced_atom_of_the_slab": "Cu, by 1.61 Å, with its neighbours 2 Cu at 2.29, 1 Sn at 2.47, 1 Cu at 2.48, 1 Cu at 2.69 Å", "adatom's_Bader_charge_e": 0.26, "adatom's_Hirshfeld_moment_muB": 0.0, "change_in_the_work_function_eV": -0.02, "adatom's_rough_share_of_the_motion_along_the_path": 0.27, "atoms_around_the_adatom_A": "Sn 0.00 0.00 0.00; Cu -1.72 -1.72 -0.43; Cu -0.96 1.78 -1.48; Cu 1.78 -0.96 -1.48; Cu 1.62 1.62 -1.41; Cu 0.36 0.36 -3.15; Cu -2.12 0.42 -3.17; Cu 0.42 -2.12 -3.17; Cu -0.73 -3.50 -1.48; Cu -3.50 -0.73 -1.48; Cu -3.42 1.73 -1.48; Cu 1.73 -3.42 -1.48"}, "end of the exchange": {"nearest_neighbours_A": "1 Cu at 2.53, 2 Cu at 2.58, 2 Cu at 2.72, 1 Cu at 2.81, 2 Cu at 2.85, 1 Cu at 3.01", "height_over_the_clean_slab's_outermost_atom_A": 0.56, "most_displaced_atom_of_the_slab": "Cu, by 2.69 Å, with its neighbours 1 Cu at 2.33, 2 Cu at 2.44, 1 Sn at 2.53 Å", "place": "in the place of the atom that it pushed out", "adatom's_Bader_charge_e": 0.25, "adatom's_Hirshfeld_moment_muB": 0.0, "change_in_the_work_function_eV": -0.13, "atoms_around_the_adatom_A": "Sn 0.00 0.00 0.00; Cu -1.60 -1.59 1.14; Cu -0.12 2.52 -0.54; Cu 2.52 -0.12 -0.54; Cu -0.15 -2.67 -0.50; Cu -2.67 -0.15 -0.50; Cu 1.15 1.15 -2.29; Cu 1.11 -1.35 -2.25; Cu -1.35 1.11 -2.26; Cu -1.37 -1.37 -2.30; Cu 2.41 2.41 -0.56; Cu 2.38 -2.63 -0.55; Cu -2.63 2.38 -0.55; Cu -2.71 -2.71 -0.58; Cu -0.11 -0.11 -4.08"}}, "clean_surface": {"work_function_eV": {"r²SCAN+rVV10": 4.6, "PBEsol": 4.63, "RPBE": 4.31}, "top_layer's_d_band_centre_from_the_Fermi_level_eV": {"r²SCAN+rVV10": {"Cu": -2.51}}}, "free_atom": {"moment_muB": {"r²SCAN+rVV10": 2.0, "PBEsol": 2.0, "RPBE": 2.0}, "has_fractional_occupations_in": ["PBEsol"]}, "run_times": ["r²SCAN+rVV10 relaxation of a bulk metal in the DFT code (1 atoms): 8 s on 8 vCPUs (AMD EPYC).", "r²SCAN+rVV10 relaxation of a clean slab (80 atoms): 375 s on 16 vCPUs (AMD EPYC).", "search for sites and paths on the learned potential PET-MAD-S v1.6.0 (81 atoms): 157 s on 8 vCPUs (Intel Xeon).", "r²SCAN+rVV10 single points that steer the search in the DFT code, 2 runs (81 atoms): 183 to 193 s each on 16 vCPUs (AMD EPYC, Intel Xeon).", "search for sites and paths on the learned potential PET-OMAD-S v1.0.0, corrected to the DFT points so far, 2 runs (81 atoms): 148 to 176 s each on 8 vCPUs (AMD EPYC, Intel Xeon).", "r²SCAN+rVV10 points that settle a minimum, and its search for lower states, in the DFT code, 2 runs (81 atoms): 554 to 1,237 s each on 16 vCPUs (AMD EPYC, Intel Xeon).", "r²SCAN+rVV10 points that settle a saddle, and its search for lower states, in the DFT code, 2 runs (81 atoms): 683 to 1,044 s each on 16 vCPUs (Intel Xeon).", "r²SCAN+rVV10 single point of a clean slab, with the search for lower states, in the DFT code (80 atoms): 395 s on 16 vCPUs (AMD EPYC).", "r²SCAN+rVV10 states of a free atom in the DFT code (1 atoms): 148 s on 8 vCPUs (AMD EPYC).", "r²SCAN+rVV10 single points for the adatom's vibrations in the DFT code, 2 runs (81 atoms): 218 to 221 s each on 16 vCPUs (AMD EPYC).", "PBEsol relaxation of a bulk metal in the DFT code (1 atoms): 7 s on 8 vCPUs (AMD EPYC).", "PBEsol relaxation of a clean slab, 2 runs (80 atoms): 21 to 191 s each on 16 vCPUs (AMD EPYC).", "PBEsol single point of a clean slab, with the search for lower states, in the DFT code (80 atoms): 195 s on 16 vCPUs (AMD EPYC).", "PBEsol states of a free atom in the DFT code (1 atoms): 70 s on 8 vCPUs (AMD EPYC).", "PBEsol points that settle a minimum, and its search for lower states, in the DFT code (81 atoms): 230 s on 16 vCPUs (AMD EPYC).", "PBEsol points that settle a saddle, and its search for lower states, in the DFT code, 2 runs (81 atoms): 300 to 328 s each on 16 vCPUs (Intel Xeon).", "RPBE relaxation of a bulk metal in the DFT code (1 atoms): 6 s on 8 vCPUs (AMD EPYC).", "RPBE relaxation of a clean slab, 2 runs (80 atoms): 19 to 221 s each on 16 vCPUs (AMD EPYC).", "RPBE single point of a clean slab, with the search for lower states, in the DFT code (80 atoms): 235 s on 16 vCPUs (AMD EPYC).", "RPBE states of a free atom in the DFT code (1 atoms): 39 s on 8 vCPUs (AMD EPYC).", "RPBE points that settle a minimum, and its search for lower states, in the DFT code (81 atoms): 319 s on 16 vCPUs (Intel Xeon).", "RPBE points that settle a saddle, and its search for lower states, in the DFT code, 2 runs (81 atoms): 257 to 298 s each on 16 vCPUs (AMD EPYC, Intel Xeon)."]}